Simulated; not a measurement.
{"formula": "Cr3RuRh4", "space_group": "I4/mmm", "property": "Mössbauer parameters", "of": {"nucleus": "99Ru"}, "method": {"name": "r²SCAN", "program": "dft", "known_error": "In our tests its isomer shifts missed 11 measured ones by 0.06 mm/s on average, of a range of 1.9."}, "notes": ["The parameters are for atoms at rest. Velocities are for the γ ray of 89.4 keV. The coupling is eQVzz, for the excited level's tabulated quadrupole moment Q of +231 mb (Stone, IAEA, INDC(NDS)-0833, 2021).", "The hyperfine field rests on the calculated magnetic order, leaves out its orbital and dipolar parts, which can be as large, and isn't given as a value. In our tests on two oxides, with parallel spins, it was 0.9 and 2.9 times the measured one.", "The isomer shift is against Ru metal, from the density at the nucleus by a straight line that is fitted to the measured shifts of 11 sites. Four of those are complex ions, which we calculated in salts of our own choice. We haven't compared this nucleus's calculated couplings with measured ones.", "The gradients are those of the magnetic state, whose order, uneven filling of the orbitals or slight distortion can give a site a gradient or an asymmetry that the structure's symmetry forbids.", "The remaining notes are on the crystal's structure and ground state.", "r²SCAN puts the magnetic metals Cr, Fe and Co too low in energy beside many of their compounds, so one that has been made can seem unstable, most of all where that element is among its competing phases.", "r²SCAN can give a metal moments that are too large, or that the real one lacks, and can choose the wrong order.", "r²SCAN's large moments on Cr made several metals' volumes over 5% too large in our tests."], "caution": "The crystal's structure or ground state is in some doubt; see the notes after the results.", "structure": {"cell": {"a": 3.805, "c": 15.028}, "sites": [["Cr", "2a", 0, 0, 0], ["Cr", "4e", 0, 0, 0.2494], ["Ru", "2b", 0, 0, 0.5], ["Rh", "8g", 0, 0.5, 0.1246]], "relaxed_in": "r²SCAN", "starting_structure": "a calculated one from the Alexandria database"}, "values": {"sites": {"Ru": {"isomer_shift_mm_per_s": 0.02, "quadrupole_coupling_mm_per_s": -0.11, "Vzz_1e21_V_per_m2": -1.41, "asymmetry": 0, "Vzz_axis": "along c", "contact_hyperfine_field_T": null}}}, "ground_state": {"method": "r²SCAN", "program": "dft", "energy_above_hull_meV_per_atom": 14, "magnetic_order": "antiferromagnetic"}, "notes_on_the_results": {"notes": ["At Ru the calculation gives a contact hyperfine field of size 7.9 T.", "By Löwdin's projections, Ru's d orbitals hold 7.19 electrons, and dxy + dx²−y² − (dxz + dyz)/2 − dz² is +0.11, with z along the axis of Vzz. These counts move charge from anions to cations, so they compare only between sites with like neighbours, and to about 0.03 electron. A positive imbalance makes Vzz more positive, but uneven p orbitals, which aren't counted, often outweigh it.", "The remaining notes are on the crystal's structure and ground state.", "The ground state leaves out spin–orbit coupling, which is strong on Ru, and can change or remove the moments, and with them the order and any gap."]}, "run_times": {"this_property": ["r²SCAN single point with electric field gradients, 2 runs (16 atoms, spin-polarised): 28 s (392 k-points) and 39 s (864 k-points) on 16 vCPUs (AMD EPYC).", "r²SCAN single point (16 atoms, 392 k-points, spin-polarised): 45 s on 16 vCPUs (Intel Xeon).", "Together these used 30 vCPU-minutes."]}}